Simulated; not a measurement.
{"formula": "BaPbMnSe3", "space_group": "Cmcm", "property": "effective masses", "method": {"name": "r²SCAN+rVV10 without spin–orbit coupling or phonons, as the bare bands' conductivity masses, averaged over each edge's carriers at 300 K", "program": "The DFT code and BoltzTraP2 26.3.1", "known_error": "We have no test on magnets, whose masses depend strongly on the functional."}, "notes": ["A carrier's mass is the harmonic mean over directions.", "The distance to the next band is the least at one k-point, among the states within 0.1 eV of the edge.", "Spin–orbit coupling on its heavy atoms can change the masses markedly.", "The moments are held in their order, which a real crystal may have lost at 300 K. Another order, even of nearly the same energy, can halve or double a heavy mass.", "The remaining notes are on the crystal's structure and ground state.", "Without spin–orbit coupling, the gap in r²SCAN+rVV10 of a compound of Pb, Bi or Po can be far wider than the real one, as it is in PbTe and Bi₂Te₃.", "With spin–orbit coupling a gap in r²SCAN+rVV10 is usually too narrow, so it needn't be nearer the real one than the gap without.", "r²SCAN+rVV10 can choose the wrong magnetic order, or give one to a crystal that really has none."], "caution": "The crystal's structure or ground state is in some doubt; see the notes after the results.", "values": {"electron_mass_mₑ": 0.7, "electron_masses_by_direction_mₑ": {"along c": 0.29, "along a": 1.7, "along b": 4.0}, "electron_density_of_states_mass_mₑ": 2.2, "effective_density_of_conduction_states_at_300_K_per_cm3": 8.4e+19, "distance_to_the_next_conduction_band_of_its_spin_eV": 0.01, "hole_mass_mₑ": 0.68, "hole_masses_by_direction_mₑ": {"along c": 0.33, "along a": 1.3, "along b": 1.7}, "hole_density_of_states_mass_mₑ": 1.1, "effective_density_of_valence_states_at_300_K_per_cm3": 3e+19, "distance_to_the_next_valence_band_of_its_spin_eV": 0.14}, "structure": {"cell": {"a": 4.316, "b": 14.176, "c": 11.43}, "sites": [["Ba", "4c", 0, 0.2528, 0.25], ["Pb", "4a", 0, 0, 0], ["Mn", "4c", 0, 0.5337, 0.25], ["Se", "4c", 0, 0.9307, 0.25], ["Se", "8f", 0, 0.358, 0.5761]], "relaxed_in": "r²SCAN+rVV10", "starting_structure": "a calculated one from the Open Quantum Materials Database"}, "ground_state": {"method": "r²SCAN+rVV10", "program": "dft", "energy_above_hull_meV_per_atom": 54, "magnetic_order": "antiferromagnetic"}, "notes_on_the_results": {"notes": ["The magnetic cell is twice as large as the crystal's primitive cell. That folds the bands, so the next band can be the same one, brought from another wavevector.", "The remaining notes are on the crystal's structure and ground state.", "The ground state's band edges weren't searched for again with spin–orbit coupling, so its gap with that may be too wide."]}, "run_times": {"this_property": ["r²SCAN+rVV10 single point with band energies, 7 runs (24 atoms, 60 k-points, spin-polarised): from 20 s (bands at 1 k-point) to 10 min (bands at 320 k-points) on 16 vCPUs, summing to 32 min.", "BoltzTraP2, band interpolation and Boltzmann transport (24 atoms, 18 bands, 728 irreducible k-points): 24 s on 4 vCPUs (Intel Xeon).", "Together these used 8.6 vCPU-hours."]}}